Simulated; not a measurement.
{"formula": "MgSc2VO6", "space_group": "P1", "property": "dielectric response", "method": {"name": "r²SCAN+U (U = 1 eV on V) finite displacements for the vibrations and the Born charges, by forces and Berry phases, and HSE06 perturbation theory for the electronic permittivity, at 0 K, in its magnetic order", "program": "dft", "known_error": "In our tests of this method on magnetic insulators in which HSE06 gave a value, most of them with a U, the electronic permittivity was typically 5% from the measured one (12 crystals, whose mean errors reached 10%), and the static one typically 7% (15, many measured at room temperature, whose mean errors reached 21%)."}, "notes": ["Perturbation theory here doesn't take r²SCAN with spin, so the electronic permittivity is HSE06's, on the same structure.", "The indices and the reflectance, at normal incidence, hold well below the gap and above the vibrations, and the polarisability is by Clausius and Mossotti's relation. A single permittivity is a mean over directions, and the single index and the reflectance follow from the mean electronic permittivity. The principal indices are listed lowest first, and the birefringence is their spread.", "Tensors have x along a and y in the plane of a and b, and a Born tensor is that of the atom at its site's listed position, with a row for each direction of the field. An element's sites are numbered in the structure's order.", "The listed frequencies are harmonic, at Γ and transverse, with each degenerate set given once. Stability away from Γ wasn't calculated.", "The static permittivity is for a cell that keeps its shape, so it leaves out any part from a piezoelectric strain.", "The remaining notes are on the crystal's structure and ground state.", "r²SCAN+U can choose the wrong magnetic order, or give one to a crystal that really has none.", "A U can give moments to a compound with one d electron that really has none, as it does the metal SrVO₃, and VO₂, whose ions really pair."], "caution": "Some of these results are doubtful; see the notes after them.", "values": {"static_permittivity": 19.2, "electronic_permittivity": 4.3, "ionic_permittivity": 14.9, "refractive_index": 2.07, "principal_refractive_indices": [2.029, 2.064, 2.126], "birefringence": 0.097, "reflectance_below_the_gap": 0.122, "electronic_polarisability_Å3_per_formula_unit": 13.5, "static_permittivity_tensor": [[20.1, 0.1, -2.1], [0.1, 17.8, -0.1], [-2.1, -0.1, 19.8]], "electronic_permittivity_tensor": [[4.48, -0.04, -0.11], [-0.04, 4.27, 0.02], [-0.11, 0.02, 4.15]], "born_charges_e": [{"site": "Mg", "mean": 2.37, "tensor": [[2.4, -0.33, -0.1], [0.22, 2.29, -0.02], [-0.06, 0.03, 2.41]]}, {"site": "Sc1", "mean": 4.09, "tensor": [[3.91, 0.18, -0.08], [-0.34, 3.73, 0.05], [0.02, 0.04, 4.64]]}, {"site": "Sc2", "mean": 3.81, "tensor": [[4.4, 0.29, -0.01], [-0.29, 4.31, 0.06], [-0.16, 0.05, 2.73]]}, {"site": "V", "mean": 4.66, "tensor": [[5.34, -0.39, -0.46], [0.29, 4.38, -0.01], [-0.52, 0, 4.27]]}, {"site": "O1", "mean": -2.52, "tensor": [[-2.58, 0.41, -0.84], [0.43, -2.79, 0.54], [-0.98, 0.49, -2.21]]}, {"site": "O2", "mean": -2.52, "tensor": [[-3.05, -0.44, 0.22], [-0.5, -1.99, -0.3], [0.3, -0.32, -2.53]]}, {"site": "O3", "mean": -2.5, "tensor": [[-2.54, -0.31, 0.15], [-0.32, -2.72, -0.83], [0.19, -1.06, -2.24]]}, {"site": "O4", "mean": -2.39, "tensor": [[-1.77, -0.11, -0.29], [-0.23, -2.92, 0.09], [-0.37, 0.14, -2.48]]}, {"site": "O5", "mean": -2.4, "tensor": [[-2.58, 0.65, 0.35], [0.63, -2.23, 0.11], [0.33, 0.23, -2.4]]}, {"site": "O6", "mean": -2.61, "tensor": [[-3.53, 0.04, 1.07], [0.11, -2.08, 0.3], [1.24, 0.4, -2.21]]}], "infrared_active_frequencies_cm-1": [206, 220, 248, 268, 279, 288, 292, 312, 316, 331, 352, 358, 367, 383, 406, 421, 440, 451, 453, 476, 499, 519, 537, 571, 585, 628, 692], "permittivity_that_each_adds": [0.28, 0.69, 0.42, 2.35, 1.19, 0.45, 1.22, 0.6, 0.64, 0.97, 0.7, 0.48, 0.18, 0.39, 0.82, 0.98, 1.0, 0.31, 0.28, 0.24, 0.26, 0.12, 0.25, 0.01, 0.02, 0.03, 0.03], "other_optical_frequencies_cm-1": [], "highest_polar_longitudinal_frequency_cm-1": 811}, "structure": {"cell": {"a": 5.155, "b": 5.207, "c": 5.49, "alpha": 90.91, "beta": 117.41, "gamma": 119.74}, "sites": [["Mg", "1a", 0, 0, 0], ["Sc", "1a", 0.5709, 0.2808, 0.8585], ["Sc", "1a", 0.5779, 0.7922, 0.3577], ["V", "1a", 0.9871, 0.4905, 0.48], ["O", "1a", 0.0852, 0.2147, 0.6775], ["O", "1a", 0.0848, 0.3888, 0.1969], ["O", "1a", 0.472, 0.8614, 0.6815], ["O", "1a", 0.4968, 0.106, 0.1851], ["O", "1a", 0.8098, 0.6931, 0.1898], ["O", "1a", 0.8282, 0.5911, 0.6726]], "relaxed_in": "r²SCAN+U (U = 1 eV on V)", "starting_structure": "a calculated one from the Alexandria database"}, "ground_state": {"method": "r²SCAN+U", "program": "dft", "energy_above_hull_meV_per_atom": 49, "magnetic_order": "ferromagnetic"}, "notes_on_the_results": {"notes": ["Of the 14.9 that the ions add to the mean permittivity, 2.35 comes from the vibration at 268 cm⁻¹ (kinetic energy 57% O and 32% Sc) and 1.22 from that at 292 cm⁻¹ (59% Sc, 23% O and 15% Mg). The lowest vibration that adds 0.1 or more is at 206 cm⁻¹ (61% Sc and 22% V), and adds 0.28. The polar vibrations' mean frequency, weighted by what each adds and taken over inverse squares, is 313 cm⁻¹.", "The lowest optical vibration's kinetic energy is 61% Sc and 22% V, and the highest one's 97% O.", "Where the gap without exact exchange is narrow or closed, as it is here, HSE06's electronic permittivity can be far off.", "For comparison, the crystal was relaxed again and calculated wholly in PBEsol, with a U of 2.4 eV on V. Its volume there is 0.8% smaller. Its gap on the k-mesh is then 1.32 eV. That gives a mean electronic permittivity of 5.18 and a static one of 20.5, with the lowest vibration at 203 cm⁻¹. That relaxation, and any run in PBEsol with phonons or Berry phases, count in this record's times, but not in its values."]}, "run_times": {"this_property": ["r²SCAN+U finite-difference Γ-point phonons with their ground state (10 atoms, 6×6×6 k-mesh, spin-polarised): 4.8 min on 16 vCPUs (AMD EPYC).", "r²SCAN+U single point with Berry-phase polarisation, 61 runs (10 atoms, 7×7×7 k-mesh, spin-polarised): 14 to 74 s each on 16 vCPUs, summing to 36 min.", "HSE06 single point (10 atoms, 100 k-points, spin-polarised): 3.2 min on 16 vCPUs (AMD EPYC).", "HSE06 DFPT permittivity and Born charges with their ground state (10 atoms, 100 k-points, further k-points of its own for the field's response, spin-polarised): 5.5 min on 32 vCPUs (Intel Xeon).", "PBEsol+U single point, 4 runs (10 atoms, spin-polarised): from 11 s (48 k-points, light settings) to 27 s (100 k-points) on 4 vCPUs (Intel Xeon), summing to 69 s.", "PBEsol+U search for the lowest filling of the orbitals, 2 runs (10 atoms, 3×3×3 k-mesh, spin-polarised, light settings): 8 to 33 s each on 4 vCPUs (Intel Xeon).", "PBEsol+U relaxation, 2 runs (10 atoms, spin-polarised): 11 s (100 k-points, 8 steps) and 16 s (7×7×7 k-mesh, 2 steps) on 16 vCPUs (AMD EPYC).", "PBEsol+U single point with band energies, 2 runs (10 atoms, 7×7×7 k-mesh, spin-polarised): 13 s (bands at 263 k-points) and 26 s (bands at 29 k-points) on 16 vCPUs.", "PBEsol+U DFPT Γ-point phonons, permittivity and Born charges with their ground state (10 atoms, 6×6×6 k-mesh, further k-points of its own for the field's response, spin-polarised): 84 s on 16 vCPUs (AMD EPYC).", "Together these used 15 vCPU-hours."]}}